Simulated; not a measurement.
{"material": "amorphous Hf₄₀Zr₃₅Al₂₅ oxide", "nominal_atomic_percent": {"Al": 8.7, "Hf": 13.91, "O": 65.22, "Zr": 12.17}, "how_its_cells_were_made": "The learned potential PET-MAD-S 1.6 cooled 6 melts of about 100 atoms (starting temperature 3900 to 4500 K) at 86 to 99 K/ps, with its pressure corrected to DFT's, to 45% of their starting temperature, and then to 300 K in a few ps. VASP, in r²SCAN+rVV10 without spin, then relaxed each glass's atoms and volume at 0 K. Springs kept the hot anions from pairing. So fast a quench leaves more disorder than a real glass has, and the composition may really crystallise or unmix.", "cell": "Number 1 of 6. One cell's values scatter about the glass's.", "atoms_in_the_cell": {"Al": 8, "Hf": 14, "O": 64, "Zr": 12}, "structure": {"method": "A learned potential's quench, last relaxed in r²SCAN+rVV10 by our DFT code.", "cubic_cell_side_angstrom": 10.63, "positions_angstrom": {"Al": [[7.6, 6.23, 7.41], [4.57, 10.24, 1.8], [9.68, 7.52, 9.42], [7.33, 6.57, 10.44], [2.92, 0.69, 0.28], [0.49, 5.44, 0.23], [7.08, 6.21, 3.18], [9.74, 7.14, 1.81]], "Hf": [[2.03, 8.78, 5.77], [0.03, 2.35, 0.74], [10.12, 0.29, 8.19], [5.25, 8.21, 7.59], [6.66, 9.54, 10.4], [9.3, 4.13, 3.18], [1.88, 3.95, 8.54], [5.27, 4.42, 8.4], [3.71, 3.69, 0.43], [4.09, 5.55, 5.73], [4.52, 6.94, 0.71], [7.24, 3.19, 5.48], [0.03, 3.02, 5.91], [6.63, 0.93, 7.85]], "O": [[10.12, 1.14, 9.97], [5.37, 8.83, 1.19], [9.32, 6.43, 8.02], [5.76, 7.54, 9.68], [5.06, 10.15, 3.45], [7.22, 0.88, 9.79], [4.7, 1.24, 7.08], [10.62, 3.96, 9.69], [0.8, 6.57, 1.74], [3.34, 4.95, 7.51], [2.15, 2.25, 0.55], [8.09, 8.22, 10.02], [0.04, 4.19, 1.65], [6.96, 1.24, 5.9], [6.22, 2.21, 3.83], [3.97, 7.62, 5.72], [1.15, 1.94, 4.84], [7.37, 0.03, 1.49], [7.27, 4.44, 3.65], [9.05, 2.75, 4.68], [8.78, 10.43, 4.36], [5.26, 3.86, 5.6], [5.74, 9.88, 8.6], [5.79, 9.46, 5.8], [3.83, 3.02, 9.11], [4.84, 5.16, 10.17], [8.19, 4.79, 6.52], [8.83, 2.26, 1.97], [3.7, 5.12, 1.9], [0.39, 0.99, 2.23], [3.63, 7.61, 2.72], [5.38, 6.04, 4.03], [3.1, 7.78, 10.33], [3.04, 4.67, 4.3], [9.44, 7.8, 5.57], [5.63, 6.05, 7.18], [10.41, 9.13, 9.12], [2.33, 10.6, 9.45], [8.38, 10.35, 7.42], [9.22, 6.29, 0.26], [2.16, 4.81, 10.4], [10.58, 4.74, 4.64], [3.15, 10.61, 5.45], [7.22, 7.9, 7.16], [1.57, 6.93, 4.82], [1.26, 7.51, 7.21], [9.58, 8.83, 1.85], [4.75, 0.76, 0.46], [6.57, 6.39, 1.42], [8.05, 3.31, 10.36], [3.73, 1.99, 3.69], [0.69, 6.84, 9.72], [1.03, 10.22, 7.03], [9.41, 2.32, 7.45], [3.32, 9.07, 7.64], [8.89, 6.14, 2.94], [1.19, 9.55, 4.16], [2.82, 10.44, 1.8], [6.72, 3.03, 7.9], [5.44, 3.19, 1.45], [7.1, 7.89, 3.99], [7.23, 5.42, 9.02], [0.57, 4.59, 7.15], [1.51, 2.17, 7.66]], "Zr": [[8.0, 9.14, 5.62], [10.58, 6.33, 6.14], [5.15, 8.2, 4.11], [2.85, 0.61, 7.53], [1.78, 8.45, 9.03], [1.97, 0.63, 3.6], [2.24, 6.19, 3.07], [9.2, 10.6, 2.51], [4.88, 3.71, 3.42], [8.8, 3.93, 8.66], [7.05, 2.01, 0.88], [5.08, 0.87, 4.98]]}}, "density": {"method": "The volume that VASP's r²SCAN+rVV10 gave after the learned potential's quench.", "known_error": "It was 4% from the measured density (root mean square) in 45 oxide glasses and dense films.", "g_per_cm3": 6.68}, "thermal_conductivity": {"method": "Calculated by the harmonic theory of Allen and Feldman, in r²SCAN+rVV10 without spin, by our plane-wave PAW DFT code. That relaxed the cell's atoms again at its volume, to 0.003 eV/Å, and found its force constants by perturbation theory, at 500 eV and Γ. They were interpolated to 4×4×4 wavevectors, with the long-ranged forces of the Born charges. A mode's diffusivity sums its couplings to the others by the heat flux, and we gave that sum's delta function a Gaussian's standard deviation of 1.2 meV, which is four spacings of the lower half of the modes. The modes have Bose–Einstein statistics, and the structure is frozen at every temperature. Anharmonicity, the long free paths of sound waves, any electrons' heat and a film's interfaces are left out.", "known_error": "It usually reads low, and it failed its check on films. For about 55 bulk oxide glasses at room temperature, it gave a median 0.8 of the measured value, and 0.65 to 1.1 for eight in ten. About a quarter of those were measured as diffusivities, which we multiplied by our own heat capacities. For 19 oxide and nitride films the median was 0.8 too, but that range was 0.5 to 1.6, and it predicted the changes between one laboratory's films no better than assuming none. In–Zn and In–Ga–Zn oxides read 0.45 to 0.75, and no oxide of Hf or Zr could be checked. Other temperatures are nearly unchecked, and the cold values can be much lower still, as Si₃N₄'s was at 100 K.", "at_300_k_w_per_m_k": 0.893, "along_x_y_and_z_at_300_k_w_per_m_k": [0.93, 0.853, 0.895], "by_temperature_w_per_m_k": {"100 K": 0.419, "150 K": 0.593, "200 K": 0.725, "250 K": 0.822, "300 K": 0.893, "400 K": 0.983, "500 K": 1.03, "600 K": 1.06}}, "dielectric_response": {"method": "Perturbation theory in r²SCAN+rVV10 by our DFT code, on a shifted 2×2×2 mesh, with the ions' part from the harmonic modes at Γ. One soft mode can dominate that part in a cell.", "known_error": "These weren't themselves checked against measurements. In 356 oxide cells both constants were a median 2% above those of a method in VASP, whose static constant erred by about 25% against measured oxides. That one was 1.6 to 1.8 times too high for five of nine films with much La or Zr, and only 0.4 to 0.6 of the four highest measured constants, those of Nb₂O₅, SrTa₂O₆, LaLuO₃ and a bismuth borate.", "electronic_dielectric_constant": 4.13, "static_dielectric_constant": 17.6, "mean_born_charges_e": {"Al": 3.02, "Hf": 4.87, "O": -2.39, "Zr": 5.04}}, "run_times": ["r²SCAN+rVV10 relaxation, perturbation theory with a field and Allen–Feldman sums in our DFT code (98 atoms): 640 s on 16 vCPUs (AMD EPYC)."]}